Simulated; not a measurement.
{"molecule": "InCl2(Me-amd)", "what": "The cross section and rate for the ionisation of dichloro(N,N'-dimethylacetamidinato)indium by electrons, with its polarisability, in the gas", "formula": "C4H9Cl2InN2", "ligands": {"Me-amd": "N,N'-dimethylacetamidinato"}, "about": "Each species is calculated as one molecule in vacuum, in its lowest form found. Molecules are chosen to fill series, and some have never been made.", "series": ["The ions of MCl2(Me-amd), in the gas", "The ions of InCl2X, in the gas"], "method": {"structure": "The lowest form found of the neutral, a singlet, from starts that the learned potential OrbMol-v2 proposed. It was relaxed in ωB97X-D3(BJ), in PySCF.", "cross_section": "The binary-encounter-Bethe (BEB) model of Kim and Rudd (Phys. Rev. A 50, 3954), a formula with no fitted constant, on the binding and kinetic energies of Hartree–Fock orbitals from PySCF 2.15.1. Those are in def2-TZVP. The level with the largest share (100%) of the orbital that ωB97X-D3(BJ)'s ion lacks is moved to ωB97M-V's vertical ionisation energy, as is any that lies above that, and the others keep Hartree–Fock's energies, which are often too deep. The rates depend strongly on those levels, so they're rougher than the peak. It's the total over all the ions that a collision gives, but leaves out excitation followed by autoionisation. Orbitals of like energies are listed together. Atoms beyond Ne have that basis uncontracted, and SBKJC core potentials, after Huo and Kim (Chem. Phys. Lett. 319, 576). Ionisation from those cores is left out.", "on_G₀W₀'s_levels": "The same sum, on ωB97X-D3(BJ)'s orbitals in that basis, with their binding energies from PySCF's G₀W₀ (density-fitted, by analytic continuation), and with no level moved. Each estimates a band of the photoelectron spectrum, without spin–orbit coupling, though beyond about 20 eV a real band often breaks up into satellites. Levels that DFT puts deeper than 40 eV only keep DFT's energies, and are marked so. A level's make-up is Löwdin's, in the free atoms' orbitals.", "dipole_and_polarisability": "ωB97M-V without its VV10 term, in PySCF, with all electrons in x2c-TZVPPall and diffuse functions. The polarisability is the electronic part alone, from the dipole in small static fields."}, "checks_against_measurements": ["On 13 measured peak cross sections of main-group molecules (etchants, CO2 and halides of Si, Ga, Ge and Sn), BEB on Hartree–Fock's levels is off by a mean of 1.54 Å² (20.6%), and it misses the limits that were set beforehand (20% in values, 50% in their differences, and 85% of those with the right sign). Its mean signed error is -9.8%, and its largest is 3.71 Å². Its differences between related molecules are 38% off, and 10 of the 11 that are clearly not zero have the right sign. On those 13, BEB on G₀W₀'s levels is off by 22.7%, and misses the limits too. On 7 more (alcohols, oxides of nitrogen and C2H2), which are too few to judge, the two are off by 12.5% and 20.6%, or 16.1% and 19.5% with a rough value for SiMe4.", "The rates, and the cross sections away from the peak, aren't checked.", "On 240 measured photoelectron bands up to 20 eV, of 50 small closed-shell molecules with no metal (matched in order), G₀W₀ is off by a mean of 0.24 eV (1.6%) and at most 1.0 eV, which passes the limit of 3% that was set beforehand. On 58 measured first bands of closed shells, many with heavy atoms, G₀W₀ is off by a mean of 0.15 eV (1.3%) and at most 0.5 eV, which passes the limit of 3% that was set beforehand. Radicals' aren't checked.", "On 16 measured polarisabilities (of hydrides, halides, three metallocenes and OsO4), ωB97M-V is off by a mean of 0.31 Å³ (3.6%), which passes the limit of 6% that was set beforehand, as do its trends. It had no case like this one, so this counts as unchecked."], "vertical_ionisation_energy_eV": {"ωB97M-V": 8.49, "PBE0-D3(BJ)": 8.35, "r²SCAN-D4": 8.27, "B2GP-PLYP-D3(BJ)": 8.57}, "Hartree–Fock_orbitals_[binding_eV,kinetic_eV,electrons]": [[9.7, 44.8, 2, "moved to the ionisation energy"], [11.7, 24.3, 4], [11.7, 30.7, 4], [12.4, 28.3, 2], [12.6, 31.2, 2], [12.9, 38.5, 2], [13.6, 31.4, 2], [14.6, 25.6, 2], [15.4, 35.1, 2], [15.8, 34.7, 2], [16.1, 28.7, 4], [16.5, 27.0, 2], [17.8, 26.7, 2], [18.6, 35.3, 4], [20.2, 41.2, 2], [24.6, 43.5, 2], [26.6, 46.6, 2], [27.4, 61.6, 4], [28.0, 43.0, 2], [28.7, 116.3, 6], [29.6, 73.6, 4], [32.2, 52.7, 2], [35.5, 49.2, 2], [98.0, 89.6, 6], [145.2, 59.6, 2], [307.2, 436.0, 8], [423.6, 601.8, 4]], "BEB_cross_section_Å²": {"10 eV": 0.238, "12 eV": 0.667, "15 eV": 2.91, "20 eV": 7.67, "30 eV": 14.8, "50 eV": 21.2, "70 eV": 22.8, "100 eV": 22.4, "200 eV": 18.1, "500 eV": 10.8, "1000 eV": 6.63}, "its_peak": {"eV": 78, "Å²": 22.9}, "BEB_rate_coefficient_for_Maxwellian_electrons_m³_per_s": {"kT = 2 eV": {"value": 5.2e-16, "with_the_methods'_highest_and_lowest_ionisation_energies": [5e-16, 5.6e-16]}, "kT = 3 eV": {"value": 4.1e-15, "with_the_methods'_highest_and_lowest_ionisation_energies": [4.1e-15, 4.3e-15]}, "kT = 5 eV": {"value": 2.8e-14, "with_the_methods'_highest_and_lowest_ionisation_energies": [2.8e-14, 2.8e-14]}, "kT = 10 eV": {"value": 1.5e-13, "with_the_methods'_highest_and_lowest_ionisation_energies": [1.5e-13, 1.5e-13]}}, "on_G₀W₀'s_levels": {"G₀W₀_levels_[binding_eV,kinetic_eV,electrons,make-up]": [[8.8, 46.8, 2, "85% N 2p"], [10.8, 33.0, 4, "71% Cl 3p"], [11.0, 24.8, 4, "98% Cl 3p"], [11.7, 30.5, 4, "62% Cl 3p"], [11.8, 37.2, 2, "37% N 2p, 24% Cl 3p"], [12.6, 31.7, 2, "35% C 2p, 26% N 2p"], [13.9, 25.9, 2, "45% Cl 3p, 20% In 5s"], [14.4, 35.0, 2, "54% C 2p, 28% H 1s"], [14.7, 36.8, 2, "51% C 2p, 27% H 1s"], [15.0, 29.5, 4, "57% C 2p, 29% H 1s"], [15.4, 27.6, 2, "54% C 2p, 30% H 1s"], [16.3, 27.2, 2, "55% C 2p, 22% N 2p"], [17.0, 34.0, 2, "48% C 2p, 26% N 2p"], [17.0, 37.5, 2, "44% C 2p, 28% N 2p"], [18.1, 41.5, 2, "33% C 2p, 20% N 2p"], [21.8, 45.7, 2, "30% C 2s, 29% H 1s"], [23.4, 60.4, 2, "29% C 2s, 24% In 4d"], [23.5, 76.5, 4, "54% In 4d, 38% Cl 3s"], [24.5, 66.1, 2, "33% C 2s, 32% In 4d"], [24.8, 109.1, 4, "85% In 4d"], [24.9, 90.0, 2, "65% In 4d"], [25.1, 53.9, 2, "52% Cl 3s, 40% In 4d"], [25.2, 60.3, 2, "47% In 4d, 46% Cl 3s"], [27.4, 52.7, 2, "44% N 2s, 25% C 2p"], [30.0, 49.9, 2, "41% N 2s, 32% C 2s"], [85.6, 89.8, 6, "100% In 4p", "DFT's"], [128.7, 60.4, 2, "99% In 4s", "DFT's"], [281.1, 435.5, 8, "99% C 1s", "DFT's"], [392.5, 601.3, 4, "100% N 1s", "DFT's"]], "BEB_cross_section_Å²": {"10 eV": 0.165, "12 eV": 1.02, "15 eV": 3.88, "20 eV": 9.54, "30 eV": 17.6, "50 eV": 24.4, "70 eV": 25.9, "100 eV": 25.3, "200 eV": 20.2, "500 eV": 12.0, "1000 eV": 7.33}, "its_peak": {"eV": 74, "Å²": 25.9}, "BEB_rate_coefficient_for_Maxwellian_electrons_m³_per_s": {"kT = 2 eV": 6.4e-16, "kT = 3 eV": 5.3e-15, "kT = 5 eV": 3.4e-14, "kT = 10 eV": 1.8e-13}, "agreement": "Its first level, at 8.82 eV, is 4% above ωB97M-V's vertical ionisation energy. Its peak is 13% above that on Hartree–Fock's levels, and its rate at kT = 3 eV is 27% above theirs."}, "in_ωB97M-V": {"dipole_moment_D": 6.57, "mean_polarisability_Å³": 19.0}, "atoms_in_ωB97X-D3(BJ)_Å": "In 0.000 0.000 0.000; Cl -1.513 1.753 0.087; Cl 2.026 0.353 1.066; C 0.437 -1.126 -3.207; N 0.036 -1.165 -1.816; C -0.559 -2.196 -1.230; C -0.913 -3.480 -1.922; N -0.828 -1.989 0.054; C -1.485 -2.962 0.898; H 0.936 -0.168 -3.403; H 1.152 -1.928 -3.459; H -0.425 -1.196 -3.893; H -2.004 -3.628 -1.888; H -0.588 -3.491 -2.969; H -0.451 -4.328 -1.395; H -2.495 -3.218 0.534; H -1.594 -2.545 1.908; H -0.904 -3.897 0.987", "run_times": ["ωB97X-D3(BJ) relaxations of a neutral species, with its vibrations, and its single points in four functionals and with spin–orbit coupling, and its ions at that structure, its Hartree–Fock orbitals and its dipole in small fields, in PySCF (18 atoms): 1,624 s on 8 vCPUs (AMD EPYC).", "ωB97X-D3(BJ) single points of a neutral and its cation, with the neutral's Hartree–Fock orbitals and G0W0 levels, in PySCF (18 atoms): 309 s on 8 vCPUs (Intel Xeon)."]}